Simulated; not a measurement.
{"formula": "ErNi2Si2", "space_group": "I4/mmm", "property": "plasma frequency and Fermi velocity", "method": {"name": "r²SCAN", "program": "Our DFT code and BoltzTraP2 26.3.1", "known_error": "In our tests on 28 metals, its plasma frequencies missed the measured ones by 13% in the median and were mostly too high, most of all in the magnets Fe and FeSn, at 1.7 and 2.6 times the measured."}, "notes": ["BoltzTraP2 interpolated the bands from 264 irreducible k-points. The sums over the Fermi surface are at 300 K, without spin–orbit coupling. The plasma frequency is Drude's, unscreened. All electrons are taken to have one mean free path λ, which isn't calculated. Correlations that make electrons heavier are left out.", "The remaining notes are on the crystal's structure and ground state.", "Er is calculated as trivalent, with its 4f electrons held in the core, so their moment and levels are left out. Its PAW file is pslibrary's, regenerated with an added f projector that was set by agreement with VASP."], "structure": {"cell": {"a": 3.918, "c": 9.45}, "sites": [["Er", "2a", 0, 0, 0], ["Ni", "4d", 0, 0.5, 0.25], ["Si", "4e", 0, 0, 0.3732]], "relaxed_in": "r²SCAN", "starting_structure": "a measured one from the Crystallography Open Database"}, "values": {"plasma_frequency_eV": 5.1, "rms_fermi_velocity_1e5_m_per_s": 4.76, "resistivity_times_mean_free_path_1e-16_ohm_m2": 10.1, "lowest_plasma_frequency_eV": 4.6, "highest_plasma_frequency_eV": 5.96, "resistivity_times_mean_free_path_along_best_axis_1e-16_ohm_m2": 7.93, "resistivity_times_mean_free_path_along_worst_axis_1e-16_ohm_m2": 11.6}, "ground_state": {"method": "r²SCAN", "program": "our DFT code", "energy_above_hull_meV_per_atom": 0, "magnetic_order_without_4f_moments": "none"}, "notes_on_the_results": {"notes": ["The plasma frequency is 4.60 eV in the ab plane and 5.96 along c, with a root mean square of 5.10.", "The resistivity times λ is 11.6 × 10⁻¹⁶ Ω m² in the ab plane and 7.93 along c, with a harmonic mean of 10.1."]}, "run_times": {"this_property": ["Our DFT code, r²SCAN single point with band energies, 3 runs (5 atoms, 600 k-points): from 9 s (bands at 100 k-points) to 11 s (bands at 320 k-points) on 4 vCPUs, summing to 30 s.", "BoltzTraP2, band interpolation and Boltzmann transport, 2 runs (5 atoms, 4 bands): 9 s (100 irreducible k-points) and 9 s (264 irreducible k-points) on 4 vCPUs (AMD EPYC).", "Together these used 3.2 vCPU-minutes."]}}